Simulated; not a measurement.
{"formula": "Ti2CuGa3", "space_group": "Fmmm", "property": "orbital make-up of the electronic states", "method": {"name": "r²SCAN, with Löwdin's projections of the states", "program": "our DFT code", "known_error": "In our tests on 61 crystals, our DFT code and VASP agreed within 0.05 eV on a centre and 1 point on a share nine times in ten, but another choice of orbitals often changes a share by 10 to 60% of itself, and typically moves a centre by 0.1 eV, or by 0.3 for an early metal's d and 0.7 for a metal's p."}, "notes": ["Our DFT code projects the states on free atoms' orbitals, made orthogonal by Löwdin's method, and our own script averages over energy, so counts and shares are approximate.", "A shell's centre is the mean energy of the middle 80% of its filled states, over all its element's atoms, and its marks are the means around their 10% and 90% points. Its count includes its share of the bonds, so a formally empty shell has one too.", "Energies are from the Fermi level, and states are counted down to −12 eV, or −17 for Ti 3d, Ga 4s and Ga 4p. A shell may have gaps between its marks, so its centre is a mean and needn't be a level. Weight in a distant band can pull a mark far out, and the centre too.", "Densities of states are of both spins, and are converged to about 5%, except beside narrow peaks and in dips. Those at the Fermi level are averaged over about 0.1 eV, so beside a steep edge they take in its tail.", "The rest of the states lies in shells that aren't named, such as most elements' outer s, or in no orbital, as between the atoms. Most metals' empty p shells aren't projected on, so their neighbours' counts and shares take in part of that weight."], "structure": {"cell": {"a": 5.878, "b": 8.357, "c": 14.503}, "sites": [["Ti", "8f", 0.25, 0.25, 0.25], ["Ti", "8g", 0.247, 0, 0], ["Cu", "8i", 0, 0, 0.3335], ["Ga", "8i", 0, 0, 0.1705], ["Ga", "16m", 0, 0.2442, 0.4148]], "relaxed_in": "r²SCAN", "starting_structure": "a calculated one from the Alexandria database"}, "values": {"filled_shells": {"Ti 3d": {"electrons_per_atom": 3.0, "centre_eV": -1.73, "lower_mark_eV": -5.3, "upper_mark_eV": -0.3}, "Cu 3d": {"electrons_per_atom": 9.7, "centre_eV": -3.67, "lower_mark_eV": -4.4, "upper_mark_eV": -2.6}, "Ga 4s": {"electrons_per_atom": 1.1, "centre_eV": -7.47, "lower_mark_eV": -10.3, "upper_mark_eV": -3.2}, "Ga 4p": {"electrons_per_atom": 2.5, "centre_eV": -3.76, "lower_mark_eV": -8.2, "upper_mark_eV": -1.1}}, "states_at_the_fermi_level_per_eV_per_atom": 0.33, "mean_states_per_eV_per_atom_in_ranges_from_the_fermi_level": {"−1.5 to 0 eV": 0.55, "−0.3 to 0 eV": 0.39, "0 to 0.3 eV": 0.34, "0 to 1.5 eV": 0.79}, "shares_at_the_fermi_level_percent": {"Ti 3d": 75, "Ga 4p": 14, "Cu 3d": 5, "Ga 4s": 2, "the rest": 4}, "states_at_the_fermi_level_per_eV_per_atom_of_its_element": {"Ti 3d": 0.74, "Cu 3d": 0.11, "Ga 4s": 0.011, "Ga 4p": 0.09}}, "ground_state": {"method": "r²SCAN", "program": "our DFT code", "energy_above_hull_meV_per_atom": 29, "magnetic_order": "none"}, "notes_on_the_results": {"notes": ["Within 1.5 eV of the Fermi level the density of states, per eV and atom and averaged over about 0.1 eV, is highest (1.07) at +0.60 eV. Within 1.5 eV of the Fermi level it is lowest (0.31) at +0.10 eV."]}, "run_times": {"this_property": ["Our DFT code, r²SCAN single point with density of states (12 atoms, 8×8×8 k-mesh, 15×15×15 k-mesh for the density of states): 91 s on 16 vCPUs (Intel Xeon)."]}}